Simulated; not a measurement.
{"formula": "BN", "space_group": "P-6m2", "property": "second-order optical susceptibility", "method": {"name": "r²SCAN perturbation theory to third order, for the electrons at low frequency with the ions held, on the structure from r²SCAN+rVV10", "program": "The DFT code, with our own scripts for the figures over directions", "known_error": "In our tests on 17 crystals with gaps over 1.5 eV in r²SCAN, a main entry was typically 15% from the one measured with infrared light and at worst 3 times it, in NaNO₂, and small entries were far rougher."}, "notes": ["The response has local fields but no excitons, and keeps r²SCAN's own gap, which is about 4.9 eV on its k-mesh, though a mesh can miss the band edges.", "d is half of χ⁽²⁾, in Voigt's notation with x along a and z along c. Symmetry, and Kleinman's at low frequency, gives the entries that aren't listed, and all change sign in the inverted crystal.", "A powder's d is Kurtz and Perry's root mean square over orientations, which ignores phase matching. The largest d is a size, without its sign.", "Miller's ratio is the powder's d over the cube of the mean linear susceptibility.", "A direction in square brackets is a lattice vector's.", "The remaining notes are on the crystal's structure and ground state.", "The gap in r²SCAN+rVV10 is typically 20 to 30% too narrow, by our tests."], "structure": {"cell": {"a": 2.5, "c": 6.508}, "sites": [["B", "1a", 0, 0, 0], ["B", "1d", "1/3", "2/3", 0.5], ["N", "1b", 0, 0, 0.5], ["N", "1e", "2/3", "1/3", 0]], "relaxed_in": "r²SCAN+rVV10", "starting_structure": "a calculated one from the Alexandria database"}, "values": {"powder_d_pm_per_V": 9.99, "largest_d_with_pump_and_harmonic_polarised_alike_pm_per_V": 14.5, "light_polarised_for_that_d": "along [1 −1 0]", "d_pm_per_V": {"d22": -14.5}, "refractive_indices_for_light_polarised": {"across c": 2.122, "along c": 1.636}, "miller_ratio_pm_per_V": 0.412}, "measured": ["Measured on BN (hexagonal, P63/mmc): refractive index 2.2 (in the basal plane, about 540-590 nm where possible).", "Measured on BN (P63/mmc): refractive index 1.5364 (single crystal, at 589 nm, along c, imaging spectroscopic ellipsometry).", "Measured on BN (hexagonal graphite-type, P63/mmc): refractive index 2.08 (at 589 nm, in the basal plane).", "Measured on BN (phase not stated): refractive index 2.05 (along c, at 540-3540 GHz).", "Measured on BN (hexagonal (h-BN), P63/mmc): refractive index 2.1 (in the basal plane)."], "ground_state": {"method": "r²SCAN+rVV10", "program": "dft", "energy_above_hull_meV_per_atom": 0, "magnetic_order": "none"}, "run_times": {"this_property": ["r²SCAN DFPT Raman tensors and χ⁽²⁾ with their ground state (4 atoms, 108 k-points, 400-point k-mesh for the density and further k-points of its own for the field's response): 6 s on 16 vCPUs (Intel Xeon)."]}}